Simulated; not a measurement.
{"formula": "Ag2HgGeS4", "space_group": "Pc", "property": "quasiparticle band gap", "method": {"name": "G₀W₀ from r²SCAN with the DFT code's correction for the incomplete basis, without phonons or spin–orbit coupling, but for the values that name the coupling", "program": "The DFT code, with the basis correction from", "known_error": "In our tests on 29 compounds of Ag, G₀W₀ from r²SCAN with the basis correction and the self-energy's diagonal alone missed 16 measured band gaps by 0.2 eV on average (by 7% in the median) and by 0.4 at worst, and was too wide in 4 and too narrow in 12. It lay from 0.27 eV below to 0.70 eV above the 13 measured optical gaps, which excitons can lower, and differed from them by 9% in the median. Spin–orbit coupling was included in those tests."}, "notes": ["For the gap with spin–orbit coupling, each band edge is moved as the coupling moves it in r²SCAN."], "structure": {"cell": {"a": 6.661, "b": 6.928, "c": 10.405, "beta": 129.46}, "sites": [["Ag", "2a", 0, 0.1512, 0], ["Ag", "2a", 0.2283, 0.317, 0.7537], ["Hg", "2a", 0.7211, 0.3116, 0.2383], ["Ge", "2a", 0.491, 0.1822, 0.4975], ["S", "2a", 0.1596, 0.1835, 0.5001], ["S", "2a", 0.3676, 0.3322, 0.267], ["S", "2a", 0.6081, 0.1179, 0.9922], ["S", "2a", 0.8278, 0.3295, 0.7285]], "relaxed_in": "r²SCAN", "starting_structure": "a calculated one from the Materials Project"}, "values": {"band_gap_eV": 1.72, "gap_type": "direct", "valence_top_at": "Γ", "conduction_bottom_at": "Γ", "least_direct_gap_eV": 1.72, "numerical_error_eV": 0.26, "quasiparticle_weight_at_valence_top": 0.74, "quasiparticle_weight_at_conduction_bottom": 0.78, "gap_between_the_same_states_in_r²SCAN_eV": 0.87, "gap_between_the_same_states_with_bare_exchange_eV": 7.4, "band_gap_with_spin_orbit_eV": 1.69, "least_direct_gap_with_spin_orbit_eV": 1.69}, "ground_state": {"method": "r²SCAN", "program": "dft", "energy_above_hull_meV_per_atom": 0, "band_gap_eV": 0.87, "band_gap_with_spin_orbit_eV": 0.85, "magnetic_order": "none"}, "notes_on_the_results": {"notes": ["On 32 k-points, with the screening and the empty bands cut off at 100 eV, G₀W₀'s gap is an unconverged 1.36 eV between the final edge states. Extrapolating the mesh, from 16 and 32 points, changes that by +0.07 eV. The DFT code's own correction for the incomplete basis, taken from two further runs on that finer mesh, one without it and one with it and with the program's own choice of bands and screening cutoff, changes it by +0.29 eV. The numerical error is about ±0.26 eV, mostly from the basis. The basis's share of that error isn't measured for this crystal, but is taken as 40% of the correction, and at least 0.25 eV.", "The compact d levels of Ag converge very slowly with the basis in GW, so where they form a band edge, the gap rests on the DFT code's correction for that basis, and may be off by a few tenths of an eV.", "As is usual, this G₀W₀ takes only the self-energy's diagonal, and linearises the quasiparticle equation. The weights Z are from the runs without the basis correction.", "The DFT code gives the quasiparticle levels and their correction for the basis, and our own scripts extrapolate them in k-points and interpolate them onto a denser mesh of k-points."]}, "run_times": {"this_property": ["G₀W₀@r²SCAN quasiparticle energies with their ground state (16 atoms, 8 k-points, 938 bands, 100 eV screening cutoff): 59 s on 4 vCPUs (AMD EPYC).", "G₀W₀@r²SCAN quasiparticle energies with their ground state (16 atoms, 16 k-points, 938 bands, 100 eV screening cutoff): 46 s on 16 vCPUs (AMD EPYC).", "G₀W₀@r²SCAN quasiparticle energies with their ground state (16 atoms, 32 k-points, 938 bands, 100 eV screening cutoff): 2.0 min on 60 vCPUs (AMD EPYC).", "r²SCAN single point with band energies, 2 runs (16 atoms, 72 k-points): 32 s (bands at 3 k-points) and 38 s (bands at 6 k-points) on 4 vCPUs (Intel Xeon 6975P-C).", "G₀W₀@r²SCAN quasiparticle energies without the basis correction, with their ground state (16 atoms, 32 k-points, 938 bands, 100 eV screening cutoff): 8.9 min on 4 vCPUs (Intel Xeon).", "G₀W₀@r²SCAN quasiparticle energies with the basis correction, with their ground state (16 atoms, 32 k-points, 565 bands, 100 eV screening cutoff): 8.2 min on 4 vCPUs (Intel Xeon).", "r²SCAN+SOC single point with band energies (16 atoms, 48 k-points, with a search for the band edges over many further k-points): 4 s on one H100 GPU.", "Together these used 3.5 vCPU-hours and 4 s of an H100."]}}